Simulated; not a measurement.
{"formula": "PdZn2Al", "space_group": "P6_3/mmc", "property": "relaxed structure and formation energy", "method": {"name": "r²SCAN", "program": "dft", "known_error": "On alloys and other crystals with few anions or none in our tests, it missed measured formation enthalpies by 0.05 eV per atom and volumes by 1.5% on average. Its competing phases and elements may have used any of our builds. Put on one zero, their energies agreed within 0.13 meV per atom in nine of ten, but about one magnetic run in fifty ended in another state."}, "notes": ["A learned potential took the relaxation's first steps, and DFT finished it. No distortion of lower symmetry was looked for, except any that an order of spins or orbitals brings, so the crystal may be unstable against one.", "The hull is built from a list of measured and predicted phases of these elements, in the same method. Most of those were relaxed by a learned potential and then loosely by DFT, which in a few left the potential's cell as it was.", "In our tests the cohesive energies of 22 transition metals missed by 0.4 eV per atom on average, and a compound carries its elements' errors in proportion.", "The states at the Fermi level are averaged over about 0.1 eV.", "The formation energy is relative to fcc Pd (ferromagnetic in r²SCAN, unlike the real metal; the moments lower that metal by about 10 meV per Pd atom), hcp Zn and fcc Al.", "Our list of phases has no other structure of this formula, so none was compared."], "values": {"formation_energy_eV_per_atom": -0.409, "energy_above_hull_meV_per_atom": 67, "cohesive_energy_eV_per_atom": 3.07, "band_gap_eV": 0.0, "states_at_fermi_level_per_eV_per_atom": 0.21, "unenhanced_sommerfeld_coefficient_mJ_per_K2_per_mol_of_atoms": 0.5, "density_g_per_cm3": 7.18, "volume_Å3_per_atom": 15.27, "magnetic_order": "none", "dimensions_of_bonding": 3, "is_polar": false, "nearest_neighbours_Å": {"Pd–Al": 2.44, "Pd–Zn": 2.59}, "neighbours": {"Pd": "3 Al at 2.44 Å and 8 Zn (2 at 2.59 and 6 at 2.79 Å)", "Zn": "4 Pd (1 at 2.59 and 3 at 2.79 Å), 4 Zn (1 at 2.69 and 3 at 2.74 Å) and 3 Al at 2.79 Å", "Al": "3 Pd at 2.44 Å and 6 Zn at 2.79 Å"}, "shortest_distances_of_other_pairs_Å": {"Al–Al": 3.94}, "lowest_mixture_of_other_formulas": [{"formula": "Pd2Zn11", "space_group": "I-43m", "share_of_atoms": 0.542, "formation_energy_eV_per_atom": -0.261, "structure_is_by_analogy": true}, {"formula": "Pd2Al3", "space_group": "P-3m1", "share_of_atoms": 0.417, "formation_energy_eV_per_atom": -0.804, "structure_is_from": "the Materials Project"}, {"formula": "Zn", "share_of_atoms": 0.042}], "energy_above_that_mixture_meV_per_atom": 67}, "structure": {"cell": {"a": 4.233, "c": 7.873}, "sites": [["Pd", "2c", "1/3", "2/3", 0.25], ["Zn", "4f", "1/3", "2/3", 0.5789], ["Al", "2b", 0, 0, 0.25]], "relaxed_in": "r²SCAN", "before_relaxation": {"source": "a calculated one from the Alexandria database", "space_group": "P6_3/mmc", "cell": {"a": 4.272, "c": 7.978}, "sites": [["Pd", "2c", "1/3", "2/3", 0.25], ["Zn", "4f", "1/3", "2/3", 0.5781], ["Al", "2b", 0, 0, 0.25]]}}, "notes_on_the_results": {"notes": ["No lower state came from starting with parallel spins."]}, "run_times": {"relaxation_and_ground_state": ["The learned potential PET-MAD, first guess at the structure, which DFT may not use (8 atoms): 9 s on 4 vCPUs (Intel Xeon).", "r²SCAN single point, 5 runs (8 atoms): from 7 s (81 k-points, spin-polarised) to 9 s (1,008 k-points) on 4 vCPUs (AMD EPYC), summing to 40 s.", "r²SCAN relaxation (8 atoms, 405 k-points, 6 steps): 14 s on 4 vCPUs (AMD EPYC).", "r²SCAN relaxation (8 atoms, 1,008 k-points, 6 steps): 5 s on 16 vCPUs (AMD EPYC).", "r²SCAN single point with band energies (8 atoms, 405 k-points, bands at 168 k-points): 12 s on 4 vCPUs (AMD EPYC).", "Together these used 6.3 vCPU-minutes."]}}